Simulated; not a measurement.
{"formula": "La6Ag5Al", "space_group": "Cmmm", "property": "orbital make-up of the electronic states", "method": {"name": "r²SCAN, with Löwdin's projections of the states", "program": "our DFT code", "known_error": "In our tests on 61 crystals, our DFT code and VASP agreed within 0.05 eV on a centre and 1 point on a share nine times in ten, but another choice of orbitals often changes a share by 10 to 60% of itself, and typically moves a centre by 0.1 eV, or by 0.3 for an early metal's d and 0.7 for a metal's p."}, "notes": ["Our DFT code projects the states on free atoms' orbitals, made orthogonal by Löwdin's method, and our own script averages over energy, so counts and shares are approximate.", "A shell's centre is the mean energy of the middle 80% of its filled states, over all its element's atoms, and its marks are the means around their 10% and 90% points. Its count includes its share of the bonds, so a formally empty shell has one too.", "Energies are from the Fermi level, and states are counted down to −12 eV, or −17 for La 5d and Al 3p. A shell may have gaps between its marks, so its centre is a mean and needn't be a level. Weight in a distant band can pull a mark far out, and the centre too.", "Densities of states are of both spins, and are converged to about 5%, except beside narrow peaks and in dips. Those at the Fermi level are averaged over about 0.1 eV, so beside a steep edge they take in its tail.", "The rest of the states lies in shells that aren't named, such as most elements' outer s, or in no orbital, as between the atoms. Most metals' empty p shells aren't projected on, so their neighbours' counts and shares take in part of that weight.", "The d shell of La is wide enough to take in part of the neighbours' states, so its weight in the filled states and at the Fermi level can be too high.", "The f shell of La is empty in the free atom, so its count is mixed in from other states, and its weight in the filled states and at the Fermi level depends much on the projection."], "structure": {"cell": {"a": 5.348, "b": 16.142, "c": 7.733}, "sites": [["La", "4k", 0, 0, 0.2447], ["La", "8n", 0, 0.3322, 0.2537], ["Ag", "2b", 0.5, 0, 0], ["Ag", "4i", 0, 0.1682, 0], ["Ag", "4j", 0, 0.1557, 0.5], ["Al", "2c", 0.5, 0, 0.5]], "relaxed_in": "r²SCAN", "starting_structure": "a calculated one from the Alexandria database"}, "values": {"filled_shells": {"La 5d": {"electrons_per_atom": 2.2, "centre_eV": -1.76, "lower_mark_eV": -4.8, "upper_mark_eV": -0.2}, "La 4f": {"electrons_per_atom": 0.1, "centre_eV": -1.41, "lower_mark_eV": -5.0, "upper_mark_eV": -0.1}, "Ag 4d": {"electrons_per_atom": 9.7, "centre_eV": -5.07, "lower_mark_eV": -5.3, "upper_mark_eV": -4.8}, "Al 3p": {"electrons_per_atom": 2.2, "centre_eV": -1.38, "lower_mark_eV": -3.4, "upper_mark_eV": -0.4}}, "states_at_the_fermi_level_per_eV_per_atom": 0.81, "mean_states_per_eV_per_atom_in_ranges_from_the_fermi_level": {"−1.5 to 0 eV": 0.69, "−0.3 to 0 eV": 0.71, "0 to 0.3 eV": 1.13, "0 to 1.5 eV": 1.31}, "shares_at_the_fermi_level_percent": {"La 5d": 72, "La 4f": 7, "Al 3p": 4, "Ag 4d": 4, "the rest": 14}, "states_at_the_fermi_level_per_eV_per_atom_of_its_element": {"La 5d": 1.16, "La 4f": 0.11, "Ag 4d": 0.076, "Al 3p": 0.4}}, "ground_state": {"method": "r²SCAN", "program": "our DFT code", "energy_above_hull_meV_per_atom": 20, "magnetic_order": "none"}, "notes_on_the_results": {"notes": ["Within 1.5 eV of the Fermi level the density of states, per eV and atom and averaged over about 0.1 eV, is highest (2.84) at the upper end of that range. Within 1.5 eV of the Fermi level it is lowest (0.43) at the lower end of that range."]}, "run_times": {"this_property": ["Our DFT code, r²SCAN single point with density of states (12 atoms, 245 k-points, 1,521-point k-mesh for the density of states): 51 s on 16 vCPUs (AMD EPYC)."]}}